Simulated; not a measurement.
{"material": "amorphous Al₇₇Ge₁₃B₁₀ oxide", "family": "silicate glasses and oxynitrides", "design": {"base": "Al", "second": "B", "second_percent": 10, "third": "Ge", "third_percent": 13, "fourth": null, "fourth_percent": 0, "nitrogen": 0}, "nominal_atomic_percent": {"Al": 30.02, "B": 3.9, "Ge": 5.07, "O": 61.01}, "method": "One cell of this glass, which learned potentials quenched from the melt and DFT then relaxed. One cell's values scatter about the glass's. Springs kept the hot anions from pairing. So fast a quench leaves more disorder than a real glass has, and the composition may really crystallise or unmix. VASP then calculated the cells in r²SCAN+rVV10 at one k-point, without spin. A cell counts as relaxed if no force is over 0.15 eV/Å. A learned potential proposes how the ions follow a strain or a field, and directions in which it slides are pinned. That can leave one cell's modulus a fifth too high. The moduli are Voigt's averages, an upper bound. Neighbours are counted within 1.32 times the cation's usual distance to its three nearest anions, and their means are over the cations. The mean bond length averages each kind of bond's median. The formation energy is from the elements' crystals and molecules, whose runs had their own cutoff and k-meshes, with no correction. The electrons' responses are plain r²SCAN's. The spectrum is of independent electrons on a finer mesh, with the empty bands raised by HSE06's shift. Tauc's line is fitted where α is 30,000 to 200,000 per cm, and no gap is given where it ends well below the cells' lowest transitions. The index is at 633 nm, from ε∞ in a finite field, with that spectrum's dispersion.", "check_against_measurements": {"summary": "Against measurements on dense films and bulk glasses of oxides and oxynitrides, this method's mean error, and its root-mean-square error in a change, were: density 1% low and 5% (45 cases); Young's modulus 18% low and 21% (29 cases); index 1% high and 3% (34 cases); dielectric constant κ 3% low and 37% (76 cases); Tauc gap 13% low and 23% (31 cases, and 1 with no value). Over amorphous materials of all sorts, they were 1% high and 2% for 50 bond lengths, and 1% high and 13% for 53 coordination numbers. No formation energy or thermal conductivity was compared.", "properties": {"density": {"bar": "met", "least_change_taken_as_resolved": "12%"}, "Young's modulus": {"bar": "missed, with an error in a change of 21% (23% among films), against a bar of 11% and 64% for predicting no change", "least_change_taken_as_resolved": "26%"}, "refractive index": {"bar": "missed, with an error in a change of 4.1% among films, against a bar of 3.5% and 19% for predicting no change", "least_change_taken_as_resolved": "7%"}, "dielectric constant κ": {"bar": "missed, with an error in a change of 37% (45% among films), against a bar of 15% and 90% for predicting no change", "least_change_taken_as_resolved": "57%"}, "Tauc gap": {"bar": "missed, with an error in a change of 23%, against a bar of 9% and 39% for predicting no change", "least_change_taken_as_resolved": "26%"}, "mean bond length": {"bar": "missed, with an error in a change of 2.7% among films, against a bar of 2% and 22% for predicting no change", "least_change_taken_as_resolved": "4%"}, "mean coordination number": {"bar": "missed, with an error in a change of 13% (15% among films), against a bar of 10% and 69% for predicting no change", "least_change_taken_as_resolved": "17%"}}}, "atoms_in_the_cell": {"Al": 30, "B": 4, "Ge": 5, "O": 61}, "density_g_per_cm3": 3.313, "youngs_modulus_gpa": 137.761, "mean_coordination": 4.538, "mean_bond_length_angstrom": 1.783, "formation_energy_ev_per_atom": -2.931, "bulk_modulus_gpa": 91.028, "shear_modulus_gpa": 55.203, "failures": [], "structure_from_the_learned_potential": {"cubic_cell_side_angstrom": 10.362, "positions_angstrom": {"Al": [[1.226, 5.09, 1.765], [3.776, 2.63, 8.116], [4.973, 5.516, 8.762], [6.602, 0.307, 0.582], [5.524, 9.539, 2.714], [1.357, 7.107, 5.917], [8.809, 6.53, 6.386], [6.533, 3.366, 1.588], [4.299, 0.267, 6.045], [0.525, 8.755, 7.837], [10.068, 6.201, 9.633], [8.884, 10.022, 2.581], [6.328, 2.562, 7.371], [0.053, 0.894, 0.251], [5.664, 8.0, 10.276], [3.76, 1.74, 1.075], [0.774, 1.454, 6.416], [8.887, 8.626, 9.943], [8.265, 1.512, 5.165], [7.47, 4.062, 4.802], [3.073, 7.49, 3.231], [0.118, 4.384, 4.658], [1.291, 9.606, 4.571], [4.861, 5.734, 5.557], [3.984, 4.785, 1.469], [2.387, 4.057, 9.896], [7.317, 5.931, 0.747], [3.928, 8.211, 7.628], [8.438, 2.822, 10.115], [9.25, 2.813, 2.831]], "B": [[1.816, 0.666, 2.263], [2.281, 0.299, 8.088], [3.64, 0.127, 3.715], [8.409, 4.559, 7.725]], "Ge": [[8.577, 0.672, 7.94], [2.408, 4.097, 6.201], [6.738, 8.83, 5.663], [6.019, 6.693, 3.173], [9.349, 6.977, 3.133]], "O": [[0.223, 6.552, 2.043], [5.267, 3.8, 8.169], [1.345, 5.383, 5.599], [2.846, 0.112, 4.928], [8.637, 6.905, 0.088], [6.408, 8.347, 3.981], [9.095, 9.418, 8.264], [2.554, 4.048, 7.94], [7.024, 1.985, 0.445], [4.62, 6.396, 7.187], [0.646, 10.07, 6.118], [1.23, 2.953, 5.515], [7.786, 4.283, 0.579], [0.182, 7.821, 9.314], [3.796, 5.154, 10.04], [7.956, 4.894, 6.469], [1.68, 0.962, 0.95], [7.156, 10.151, 2.204], [4.315, 8.099, 9.281], [1.276, 10.128, 8.807], [7.64, 10.294, 5.722], [6.933, 1.084, 8.173], [2.097, 1.603, 7.582], [7.749, 6.514, 2.476], [4.806, 3.111, 1.611], [9.336, 8.64, 3.591], [2.812, 6.065, 2.209], [6.913, 2.609, 5.684], [6.211, 6.346, 9.767], [9.48, 9.847, 0.837], [9.326, 5.519, 8.119], [5.696, 5.362, 1.907], [3.316, 2.392, 9.776], [2.423, 3.793, 1.333], [4.702, 1.77, 6.886], [3.044, 1.122, 2.747], [7.052, 9.15, 10.074], [5.119, 9.048, 6.37], [3.909, 4.265, 5.433], [4.909, 0.303, 1.071], [9.479, 1.559, 9.239], [4.984, 0.364, 4.126], [9.026, 1.147, 3.578], [2.219, 7.816, 7.218], [9.61, 2.314, 1.139], [9.376, 1.599, 6.638], [7.507, 3.397, 3.044], [0.279, 4.057, 2.946], [0.935, 10.348, 3.017], [9.4, 5.964, 4.64], [9.13, 3.296, 4.77], [0.829, 4.99, 10.245], [4.384, 6.78, 4.184], [10.191, 7.588, 6.561], [7.958, 3.49, 8.393], [7.405, 7.509, 6.5], [6.354, 5.459, 4.601], [5.524, 7.906, 1.738], [3.38, 10.039, 7.611], [3.649, 9.165, 3.002], [1.733, 7.88, 4.382]]}}, "structure_relaxed_by_dft": {"cubic_cell_side_angstrom": 10.318, "positions_angstrom": {"Al": [[1.229, 5.061, 1.755], [3.764, 2.635, 8.084], [4.943, 5.513, 8.728], [6.572, 0.31, 0.576], [5.503, 9.516, 2.711], [1.358, 7.069, 5.889], [8.764, 6.492, 6.361], [6.507, 3.371, 1.57], [4.255, 0.273, 6.036], [0.506, 8.732, 7.782], [10.035, 6.169, 9.58], [8.886, 9.994, 2.547], [6.294, 2.561, 7.336], [0.122, 0.832, 0.143], [5.635, 7.97, 10.236], [3.719, 1.736, 1.083], [0.763, 1.451, 6.397], [8.858, 8.579, 9.887], [8.244, 1.535, 5.133], [7.435, 4.049, 4.764], [3.051, 7.461, 3.207], [0.118, 4.357, 4.631], [1.23, 9.552, 4.558], [4.851, 5.722, 5.532], [3.973, 4.75, 1.469], [2.373, 4.031, 9.848], [7.296, 5.902, 0.738], [3.9, 8.19, 7.615], [8.42, 2.781, 10.064], [9.226, 2.794, 2.78]], "B": [[1.81, 0.678, 2.266], [2.253, 0.326, 8.116], [3.609, 0.132, 3.72], [8.365, 4.523, 7.689]], "Ge": [[8.481, 0.63, 7.844], [2.42, 4.058, 6.147], [6.709, 8.804, 5.665], [6.001, 6.676, 3.154], [9.328, 6.96, 3.128]], "O": [[0.249, 6.538, 2.035], [5.248, 3.805, 8.131], [1.351, 5.35, 5.561], [2.802, 0.094, 4.932], [8.61, 6.872, 0.075], [6.388, 8.336, 3.98], [9.04, 9.349, 8.211], [2.545, 4.044, 7.896], [6.991, 1.982, 0.447], [4.585, 6.38, 7.157], [0.631, 10.01, 6.139], [1.232, 2.92, 5.466], [7.79, 4.261, 0.568], [0.202, 7.782, 9.255], [3.779, 5.128, 10.003], [7.893, 4.869, 6.441], [1.716, 0.951, 0.942], [7.147, 10.1, 2.189], [4.268, 8.045, 9.266], [1.227, 10.124, 8.841], [7.649, 10.262, 5.772], [6.848, 1.071, 8.147], [2.062, 1.617, 7.578], [7.732, 6.515, 2.456], [4.786, 3.09, 1.617], [9.329, 8.63, 3.6], [2.81, 6.018, 2.209], [6.874, 2.598, 5.65], [6.194, 6.325, 9.716], [9.477, 9.78, 0.815], [9.3, 5.478, 8.071], [5.695, 5.331, 1.876], [3.312, 2.375, 9.733], [2.415, 3.75, 1.328], [4.66, 1.783, 6.844], [3.028, 1.145, 2.776], [7.019, 9.116, 10.02], [5.088, 9.027, 6.378], [3.926, 4.237, 5.381], [4.886, 0.302, 1.088], [9.392, 1.503, 9.171], [4.958, 0.364, 4.144], [8.99, 1.146, 3.556], [2.208, 7.807, 7.179], [9.609, 2.267, 1.101], [9.335, 1.611, 6.605], [7.49, 3.391, 3.018], [0.275, 4.04, 2.918], [0.913, 0.003, 3.009], [9.353, 5.93, 4.622], [9.09, 3.279, 4.751], [0.83, 4.959, 10.199], [4.363, 6.766, 4.169], [10.145, 7.544, 6.521], [7.912, 3.454, 8.356], [7.358, 7.468, 6.494], [6.34, 5.451, 4.57], [5.502, 7.877, 1.736], [3.348, 10.014, 7.636], [3.629, 9.133, 2.992], [1.708, 7.842, 4.352]]}}, "run_times": ["melt and quench on the learned potential PET-MAD-S 1.6 (with VASP's single points, to correct its pressure), 6 runs (100 atoms): 6,679 to 8,645 s each on 4 vCPUs (AMD EPYC).", "r²SCAN+rVV10 relaxation in VASP, 6 runs (100 atoms): 539 to 901 s each on 16 vCPUs (AMD EPYC).", "r²SCAN response to a field in VASP, 4 runs (100 atoms): 999 to 1,650 s each on 16 vCPUs (AMD EPYC, Intel Xeon).", "r²SCAN+rVV10 force constants in VASP, 4 runs (100 atoms): 632 to 1,052 s each on 16 vCPUs (AMD EPYC, Intel Xeon).", "r²SCAN+rVV10 elastic constants in VASP, 6 runs (100 atoms): 1,054 to 1,746 s each on 16 vCPUs (AMD EPYC, Intel Xeon).", "HSE06 levels in VASP, 4 runs (100 atoms): 92 to 203 s each on 16 vCPUs (AMD EPYC, Intel Xeon).", "r²SCAN optical spectrum in VASP, 4 runs (100 atoms): 380 to 734 s each on 16 vCPUs (AMD EPYC, Intel Xeon)."]}